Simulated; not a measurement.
{"series": "A film of polar (Pca2₁) ZrO₂, at the polar bulk's lattice, between Ag(111) electrodes", "what_changes": "the film's orientation", "about": "These values are gathered from the members' own records, and the series may have further members that aren't given here. A pair of members is compared in the methods that have both. The methods disagree on it if two put it in opposite orders, each by more than any stated margin, and it's otherwise too close to tell if one is within that margin. Signs are counted likewise. A percentage is null where the mean size is within the margin. Agreement between methods doesn't show that they're right.", "quantities": [{"quantity": "the electron barrier at the top electrode, with the polarisation pointing towards it, with HSE06's band edges, in eV", "methods_and_checks": ["Each is a shorted, periodic stack at 0 K, relaxed in r²SCAN+rVV10 in VASP from one domain, with interfaces that the learned potential PET-MAD proposed. The other methods are single points on that structure. The electrodes are strained onto the film, by amounts and in cells that can differ between members. An alloy is one ordered arrangement. A stack with an electrode of pure Fe, Co or Ni has collinear spin, and any other has no spin, even if it's magnetic. A barrier is the distance from the Fermi level to the film's band edge, extrapolated to its outermost cations along the straight line of the electrostatic potential at its middle's atoms, whose slope is the field. In a polar (001) fluorite that line is fitted with a tail from each face, which falls to 31% a plane, so its field is the one that the middle would have without the faces' distortions. The values with HSE06's edges are r²SCAN+rVV10's, moved by HSE06's shift of the edge in the film's bulk, so for one bulk their changes are r²SCAN+rVV10's own. These ideal interfaces miss our marks against measured ones, which are rough, oxidised and full of defects. Our 52 barriers with HSE06's edges are a mean of 0.6 eV (28%) off, counting three that we couldn't calculate as wholly wrong, and their changes between electrodes 0.47 eV (94%), with 71% of signs right. In GaN the Fermi level always came out too near the valence band, by up to 1.2 eV. In our own tests, HSE06 in the whole stack differed from its edges alone by a mean of 0.15 eV, and by up to 0.7 (25%). An electrode twice as thick moved two stacks' barriers by up to 0.07 eV (3%), and Quantum ESPRESSO matched VASP's PBEsol barriers to a mean of 0.01 eV (under 1%). Faces of nearly the same energy can have very different barriers, and the search can miss a lower one. Between HfO₂, Hf₀.₅Zr₀.₅O₂ and ZrO₂ on one electrode, beyond the usual shift between those films, 30% of the barriers differed by over 0.25 eV (14% of their mean), and the worst by 2.5 eV, which can reverse the change on switching. So such a difference may come from the face that was found, and not from the film or electrode."], "members": [{"member": "(001), 8 cation planes thick", "note": "Its cell has 80 Å², with an electrode strained by up to 5%. The film is reconstructed at the face that the polarisation points away from, which can move a barrier by several tenths of an eV.", "HSE06's edges on r²SCAN+rVV10's line-up": 2.45}, {"member": "(111), 6 cation planes thick", "note": "Its cell has 46 Å², with an electrode strained by up to 6%.", "HSE06's edges on r²SCAN+rVV10's line-up": 1.57}]}, {"quantity": "the electron barrier at the top electrode, with the polarisation pointing towards it, in eV", "methods_and_checks": ["Each is a shorted, periodic stack at 0 K, relaxed in r²SCAN+rVV10 in VASP from one domain, with interfaces that the learned potential PET-MAD proposed. The other methods are single points on that structure. The electrodes are strained onto the film, by amounts and in cells that can differ between members. An alloy is one ordered arrangement. A stack with an electrode of pure Fe, Co or Ni has collinear spin, and any other has no spin, even if it's magnetic. A barrier is the distance from the Fermi level to the film's band edge, extrapolated to its outermost cations along the straight line of the electrostatic potential at its middle's atoms, whose slope is the field. In a polar (001) fluorite that line is fitted with a tail from each face, which falls to 31% a plane, so its field is the one that the middle would have without the faces' distortions. These ideal interfaces miss our marks against measured ones, which are rough, oxidised and full of defects. Our 52 barriers with HSE06's edges are a mean of 0.6 eV (28%) off, counting three that we couldn't calculate as wholly wrong, and their changes between electrodes 0.47 eV (94%), with 71% of signs right. In GaN the Fermi level always came out too near the valence band, by up to 1.2 eV. In our own tests, HSE06 in the whole stack differed from its edges alone by a mean of 0.15 eV, and by up to 0.7 (25%). An electrode twice as thick moved two stacks' barriers by up to 0.07 eV (3%), and Quantum ESPRESSO matched VASP's PBEsol barriers to a mean of 0.01 eV (under 1%). Faces of nearly the same energy can have very different barriers, and the search can miss a lower one. Between HfO₂, Hf₀.₅Zr₀.₅O₂ and ZrO₂ on one electrode, beyond the usual shift between those films, 30% of the barriers differed by over 0.25 eV (14% of their mean), and the worst by 2.5 eV, which can reverse the change on switching. So such a difference may come from the face that was found, and not from the film or electrode."], "members": [{"member": "(001), 8 cation planes thick", "note": "Its cell has 80 Å², with an electrode strained by up to 5%. The film is reconstructed at the face that the polarisation points away from, which can move a barrier by several tenths of an eV.", "r²SCAN+rVV10": 2.04, "PBEsol": 1.8, "LDA": 1.75, "RPBE": 1.82, "TASK": 2.3}, {"member": "(111), 6 cation planes thick", "note": "Its cell has 46 Å², with an electrode strained by up to 6%.", "r²SCAN+rVV10": 1.16, "PBEsol": 0.99, "LDA": 0.95, "RPBE": 1.01, "TASK": 1.34}], "agreement": {"margin": 0.05, "all methods": {"on_each_member's_sign": {"agree": 2, "disagree": 0}, "on_each_pair's_order": {"agree": 1, "disagree": 0}}, "PBEsol against r²SCAN+rVV10": {"on_each_member's_sign": {"agree": 2, "disagree": 0}, "on_each_pair's_order": {"agree": 1, "disagree": 0}, "mean_difference": -0.205, "mean_absolute_difference_as_percent_of_the_mean_size": 12.8, "mean_absolute_difference_in_changes_between_members_as_percent_of_their_mean_size": 8.0}, "LDA against r²SCAN+rVV10": {"on_each_member's_sign": {"agree": 2, "disagree": 0}, "on_each_pair's_order": {"agree": 1, "disagree": 0}, "mean_difference": -0.25, "mean_absolute_difference_as_percent_of_the_mean_size": 15.6, "mean_absolute_difference_in_changes_between_members_as_percent_of_their_mean_size": 9.1}, "RPBE against r²SCAN+rVV10": {"on_each_member's_sign": {"agree": 2, "disagree": 0}, "on_each_pair's_order": {"agree": 1, "disagree": 0}, "mean_difference": -0.185, "mean_absolute_difference_as_percent_of_the_mean_size": 11.6, "mean_absolute_difference_in_changes_between_members_as_percent_of_their_mean_size": 8.0}, "TASK against r²SCAN+rVV10": {"on_each_member's_sign": {"agree": 2, "disagree": 0}, "on_each_pair's_order": {"agree": 1, "disagree": 0}, "mean_difference": 0.22, "mean_absolute_difference_as_percent_of_the_mean_size": 13.7, "mean_absolute_difference_in_changes_between_members_as_percent_of_their_mean_size": 9.1}}}, {"quantity": "the electron barrier at the top electrode, with the polarisation pointing away from it, with HSE06's band edges, in eV", "methods_and_checks": ["Each is a shorted, periodic stack at 0 K, relaxed in r²SCAN+rVV10 in VASP from one domain, with interfaces that the learned potential PET-MAD proposed. The other methods are single points on that structure. The electrodes are strained onto the film, by amounts and in cells that can differ between members. An alloy is one ordered arrangement. A stack with an electrode of pure Fe, Co or Ni has collinear spin, and any other has no spin, even if it's magnetic. A barrier is the distance from the Fermi level to the film's band edge, extrapolated to its outermost cations along the straight line of the electrostatic potential at its middle's atoms, whose slope is the field. In a polar (001) fluorite that line is fitted with a tail from each face, which falls to 31% a plane, so its field is the one that the middle would have without the faces' distortions. The values with HSE06's edges are r²SCAN+rVV10's, moved by HSE06's shift of the edge in the film's bulk, so for one bulk their changes are r²SCAN+rVV10's own. These ideal interfaces miss our marks against measured ones, which are rough, oxidised and full of defects. Our 52 barriers with HSE06's edges are a mean of 0.6 eV (28%) off, counting three that we couldn't calculate as wholly wrong, and their changes between electrodes 0.47 eV (94%), with 71% of signs right. In GaN the Fermi level always came out too near the valence band, by up to 1.2 eV. In our own tests, HSE06 in the whole stack differed from its edges alone by a mean of 0.15 eV, and by up to 0.7 (25%). An electrode twice as thick moved two stacks' barriers by up to 0.07 eV (3%), and Quantum ESPRESSO matched VASP's PBEsol barriers to a mean of 0.01 eV (under 1%). Faces of nearly the same energy can have very different barriers, and the search can miss a lower one. Between HfO₂, Hf₀.₅Zr₀.₅O₂ and ZrO₂ on one electrode, beyond the usual shift between those films, 30% of the barriers differed by over 0.25 eV (14% of their mean), and the worst by 2.5 eV, which can reverse the change on switching. So such a difference may come from the face that was found, and not from the film or electrode."], "members": [{"member": "(001), 8 cation planes thick", "note": "Its cell has 80 Å², with an electrode strained by up to 5%. The film is reconstructed at the face that the polarisation points away from, which can move a barrier by several tenths of an eV.", "HSE06's edges on r²SCAN+rVV10's line-up": 2.43}, {"member": "(111), 6 cation planes thick", "note": "Its cell has 46 Å², with an electrode strained by up to 6%.", "HSE06's edges on r²SCAN+rVV10's line-up": 2.05}]}, {"quantity": "the electron barrier at the top electrode, with the polarisation pointing away from it, in eV", "methods_and_checks": ["Each is a shorted, periodic stack at 0 K, relaxed in r²SCAN+rVV10 in VASP from one domain, with interfaces that the learned potential PET-MAD proposed. The other methods are single points on that structure. The electrodes are strained onto the film, by amounts and in cells that can differ between members. An alloy is one ordered arrangement. A stack with an electrode of pure Fe, Co or Ni has collinear spin, and any other has no spin, even if it's magnetic. A barrier is the distance from the Fermi level to the film's band edge, extrapolated to its outermost cations along the straight line of the electrostatic potential at its middle's atoms, whose slope is the field. In a polar (001) fluorite that line is fitted with a tail from each face, which falls to 31% a plane, so its field is the one that the middle would have without the faces' distortions. These ideal interfaces miss our marks against measured ones, which are rough, oxidised and full of defects. Our 52 barriers with HSE06's edges are a mean of 0.6 eV (28%) off, counting three that we couldn't calculate as wholly wrong, and their changes between electrodes 0.47 eV (94%), with 71% of signs right. In GaN the Fermi level always came out too near the valence band, by up to 1.2 eV. In our own tests, HSE06 in the whole stack differed from its edges alone by a mean of 0.15 eV, and by up to 0.7 (25%). An electrode twice as thick moved two stacks' barriers by up to 0.07 eV (3%), and Quantum ESPRESSO matched VASP's PBEsol barriers to a mean of 0.01 eV (under 1%). Faces of nearly the same energy can have very different barriers, and the search can miss a lower one. Between HfO₂, Hf₀.₅Zr₀.₅O₂ and ZrO₂ on one electrode, beyond the usual shift between those films, 30% of the barriers differed by over 0.25 eV (14% of their mean), and the worst by 2.5 eV, which can reverse the change on switching. So such a difference may come from the face that was found, and not from the film or electrode."], "members": [{"member": "(001), 8 cation planes thick", "note": "Its cell has 80 Å², with an electrode strained by up to 5%. The film is reconstructed at the face that the polarisation points away from, which can move a barrier by several tenths of an eV.", "r²SCAN+rVV10": 2.02, "PBEsol": 1.85, "LDA": 1.82, "RPBE": 1.86, "TASK": 2.26}, {"member": "(111), 6 cation planes thick", "note": "Its cell has 46 Å², with an electrode strained by up to 6%.", "r²SCAN+rVV10": 1.64, "PBEsol": 1.46, "LDA": 1.43, "RPBE": 1.46, "TASK": 1.89}], "agreement": {"margin": 0.05, "all methods": {"on_each_member's_sign": {"agree": 2, "disagree": 0}, "on_each_pair's_order": {"agree": 1, "disagree": 0}}, "PBEsol against r²SCAN+rVV10": {"on_each_member's_sign": {"agree": 2, "disagree": 0}, "on_each_pair's_order": {"agree": 1, "disagree": 0}, "mean_difference": -0.175, "mean_absolute_difference_as_percent_of_the_mean_size": 9.6, "mean_absolute_difference_in_changes_between_members_as_percent_of_their_mean_size": 2.6}, "LDA against r²SCAN+rVV10": {"on_each_member's_sign": {"agree": 2, "disagree": 0}, "on_each_pair's_order": {"agree": 1, "disagree": 0}, "mean_difference": -0.205, "mean_absolute_difference_as_percent_of_the_mean_size": 11.2, "mean_absolute_difference_in_changes_between_members_as_percent_of_their_mean_size": 2.6}, "RPBE against r²SCAN+rVV10": {"on_each_member's_sign": {"agree": 2, "disagree": 0}, "on_each_pair's_order": {"agree": 1, "disagree": 0}, "mean_difference": -0.17, "mean_absolute_difference_as_percent_of_the_mean_size": 9.3, "mean_absolute_difference_in_changes_between_members_as_percent_of_their_mean_size": 5.3}, "TASK against r²SCAN+rVV10": {"on_each_member's_sign": {"agree": 2, "disagree": 0}, "on_each_pair's_order": {"agree": 1, "disagree": 0}, "mean_difference": 0.245, "mean_absolute_difference_as_percent_of_the_mean_size": 13.4, "mean_absolute_difference_in_changes_between_members_as_percent_of_their_mean_size": 2.6}}}, {"quantity": "the upward polarisation in the film's middle, as a share of the bulk's at the same strain, after relaxing from the upward state", "methods_and_checks": ["Each is a shorted, periodic stack at 0 K, relaxed in r²SCAN+rVV10 in VASP from one domain, with interfaces that the learned potential PET-MAD proposed. The other methods are single points on that structure. The electrodes are strained onto the film, by amounts and in cells that can differ between members. An alloy is one ordered arrangement. A stack with an electrode of pure Fe, Co or Ni has collinear spin, and any other has no spin, even if it's magnetic. The barriers' changes on switching also miss our mark. Eight are a mean of 0.7 eV (130%) from measured ones, which is worse than guessing no change. SrRuO₃'s screening length on BaTiO₃ is 2.1 and 3.4 times two measured ones. An electrode twice as thick moved two stacks' changes by 0.05 eV (14 and 10%). Faces of nearly the same energy can have very different barriers, and the search can miss a lower one. Between HfO₂, Hf₀.₅Zr₀.₅O₂ and ZrO₂ on one electrode, beyond the usual shift between those films, 30% of the barriers differed by over 0.25 eV (14% of their mean), and the worst by 2.5 eV, which can reverse the change on switching. So such a difference may come from the face that was found, and not from the film or electrode."], "members": [{"member": "(001), 8 cation planes thick", "note": "Its cell has 80 Å², with an electrode strained by up to 5%. The film is reconstructed at the face that the polarisation points away from, which can move a barrier by several tenths of an eV.", "r²SCAN+rVV10": 1.0}, {"member": "(111), 6 cation planes thick", "note": "Its cell has 46 Å², with an electrode strained by up to 6%.", "r²SCAN+rVV10": 0.82}]}, {"quantity": "the top electrode's electron barrier with the polarisation pointing away from it, less that with it pointing towards it, in eV", "methods_and_checks": ["Each is a shorted, periodic stack at 0 K, relaxed in r²SCAN+rVV10 in VASP from one domain, with interfaces that the learned potential PET-MAD proposed. The other methods are single points on that structure. The electrodes are strained onto the film, by amounts and in cells that can differ between members. An alloy is one ordered arrangement. A stack with an electrode of pure Fe, Co or Ni has collinear spin, and any other has no spin, even if it's magnetic. A barrier is the distance from the Fermi level to the film's band edge, extrapolated to its outermost cations along the straight line of the electrostatic potential at its middle's atoms, whose slope is the field. In a polar (001) fluorite that line is fitted with a tail from each face, which falls to 31% a plane, so its field is the one that the middle would have without the faces' distortions. A cubic electrode on a perovskite starts from one registry in both polarities, and otherwise each polarity has its own lowest interfaces. A change in their bonding can outweigh the imperfect screening, and reverse the sign. The barriers' changes on switching also miss our mark. Eight are a mean of 0.7 eV (130%) from measured ones, which is worse than guessing no change. SrRuO₃'s screening length on BaTiO₃ is 2.1 and 3.4 times two measured ones. An electrode twice as thick moved two stacks' changes by 0.05 eV (14 and 10%). Faces of nearly the same energy can have very different barriers, and the search can miss a lower one. Between HfO₂, Hf₀.₅Zr₀.₅O₂ and ZrO₂ on one electrode, beyond the usual shift between those films, 30% of the barriers differed by over 0.25 eV (14% of their mean), and the worst by 2.5 eV, which can reverse the change on switching. So such a difference may come from the face that was found, and not from the film or electrode."], "members": [{"member": "(001), 8 cation planes thick", "note": "Its cell has 80 Å², with an electrode strained by up to 5%. The film is reconstructed at the face that the polarisation points away from, which can move a barrier by several tenths of an eV.", "r²SCAN+rVV10": -0.02, "PBEsol": 0.05, "LDA": 0.07, "RPBE": 0.04, "TASK": -0.04}, {"member": "(111), 6 cation planes thick", "note": "Its cell has 46 Å², with an electrode strained by up to 6%.", "r²SCAN+rVV10": 0.48, "PBEsol": 0.47, "LDA": 0.48, "RPBE": 0.45, "TASK": 0.55}], "agreement": {"margin": 0.05, "all methods": {"on_each_member's_sign": {"agree": 1, "disagree": 0, "too_close_to_tell": 1}, "on_each_pair's_order": {"agree": 1, "disagree": 0}}, "PBEsol against r²SCAN+rVV10": {"on_each_member's_sign": {"agree": 1, "disagree": 0, "too_close_to_tell": 1}, "on_each_pair's_order": {"agree": 1, "disagree": 0}, "mean_difference": 0.03, "mean_absolute_difference_as_percent_of_the_mean_size": 16.0, "mean_absolute_difference_in_changes_between_members_as_percent_of_their_mean_size": 16.0}, "LDA against r²SCAN+rVV10": {"on_each_member's_sign": {"agree": 1, "disagree": 0, "too_close_to_tell": 1}, "on_each_pair's_order": {"agree": 1, "disagree": 0}, "mean_difference": 0.045, "mean_absolute_difference_as_percent_of_the_mean_size": 18.0, "mean_absolute_difference_in_changes_between_members_as_percent_of_their_mean_size": 18.0}, "RPBE against r²SCAN+rVV10": {"on_each_member's_sign": {"agree": 1, "disagree": 0, "too_close_to_tell": 1}, "on_each_pair's_order": {"agree": 1, "disagree": 0}, "mean_difference": 0.015, "mean_absolute_difference_as_percent_of_the_mean_size": 18.0, "mean_absolute_difference_in_changes_between_members_as_percent_of_their_mean_size": 18.0}, "TASK against r²SCAN+rVV10": {"on_each_member's_sign": {"agree": 1, "disagree": 0, "too_close_to_tell": 1}, "on_each_pair's_order": {"agree": 1, "disagree": 0}, "mean_difference": 0.025, "mean_absolute_difference_as_percent_of_the_mean_size": 18.0, "mean_absolute_difference_in_changes_between_members_as_percent_of_their_mean_size": 18.0}}}, {"quantity": "the top electrode's effective screening length, in Å", "methods_and_checks": ["Each is a shorted, periodic stack at 0 K, relaxed in r²SCAN+rVV10 in VASP from one domain, with interfaces that the learned potential PET-MAD proposed. The other methods are single points on that structure. The electrodes are strained onto the film, by amounts and in cells that can differ between members. An alloy is one ordered arrangement. A stack with an electrode of pure Fe, Co or Ni has collinear spin, and any other has no spin, even if it's magnetic. A barrier is the distance from the Fermi level to the film's band edge, extrapolated to its outermost cations along the straight line of the electrostatic potential at its middle's atoms, whose slope is the field. In a polar (001) fluorite that line is fitted with a tail from each face, which falls to 31% a plane, so its field is the one that the middle would have without the faces' distortions. The effective screening length is ε₀ times the barrier's change on switching, over the displacement field's. A cubic electrode on a perovskite starts from one registry in both polarities, and otherwise each polarity has its own lowest interfaces. A change in their bonding can outweigh the imperfect screening, and reverse the sign. The barriers' changes on switching also miss our mark. Eight are a mean of 0.7 eV (130%) from measured ones, which is worse than guessing no change. SrRuO₃'s screening length on BaTiO₃ is 2.1 and 3.4 times two measured ones. An electrode twice as thick moved two stacks' changes by 0.05 eV (14 and 10%). Faces of nearly the same energy can have very different barriers, and the search can miss a lower one. Between HfO₂, Hf₀.₅Zr₀.₅O₂ and ZrO₂ on one electrode, beyond the usual shift between those films, 30% of the barriers differed by over 0.25 eV (14% of their mean), and the worst by 2.5 eV, which can reverse the change on switching. So such a difference may come from the face that was found, and not from the film or electrode."], "members": [{"member": "(001), 8 cation planes thick", "note": "Its cell has 80 Å², with an electrode strained by up to 5%. The film is reconstructed at the face that the polarisation points away from, which can move a barrier by several tenths of an eV.", "r²SCAN+rVV10": -0.002}, {"member": "(111), 6 cation planes thick", "note": "Its cell has 46 Å², with an electrode strained by up to 6%.", "r²SCAN+rVV10": 0.087}]}, {"quantity": "the field along the polarisation, in MV/cm", "methods_and_checks": ["Each is a shorted, periodic stack at 0 K, relaxed in r²SCAN+rVV10 in VASP from one domain, with interfaces that the learned potential PET-MAD proposed. The other methods are single points on that structure. The electrodes are strained onto the film, by amounts and in cells that can differ between members. An alloy is one ordered arrangement. A stack with an electrode of pure Fe, Co or Ni has collinear spin, and any other has no spin, even if it's magnetic. A barrier is the distance from the Fermi level to the film's band edge, extrapolated to its outermost cations along the straight line of the electrostatic potential at its middle's atoms, whose slope is the field. In a polar (001) fluorite that line is fitted with a tail from each face, which falls to 31% a plane, so its field is the one that the middle would have without the faces' distortions. A cubic electrode on a perovskite starts from one registry in both polarities, and otherwise each polarity has its own lowest interfaces. A change in their bonding can outweigh the imperfect screening, and reverse the sign. The barriers' changes on switching also miss our mark. Eight are a mean of 0.7 eV (130%) from measured ones, which is worse than guessing no change. SrRuO₃'s screening length on BaTiO₃ is 2.1 and 3.4 times two measured ones. An electrode twice as thick moved two stacks' changes by 0.05 eV (14 and 10%). Faces of nearly the same energy can have very different barriers, and the search can miss a lower one. Between HfO₂, Hf₀.₅Zr₀.₅O₂ and ZrO₂ on one electrode, beyond the usual shift between those films, 30% of the barriers differed by over 0.25 eV (14% of their mean), and the worst by 2.5 eV, which can reverse the change on switching. So such a difference may come from the face that was found, and not from the film or electrode."], "members": [{"member": "(001), 8 cation planes thick", "note": "Its cell has 80 Å², with an electrode strained by up to 5%. The film is reconstructed at the face that the polarisation points away from, which can move a barrier by several tenths of an eV.", "r²SCAN+rVV10": 0.1, "PBEsol": -0.3, "LDA": -0.4, "RPBE": -0.21, "TASK": 0.23}, {"member": "(111), 6 cation planes thick", "note": "Its cell has 46 Å², with an electrode strained by up to 6%.", "r²SCAN+rVV10": -3.23, "PBEsol": -3.17, "LDA": -3.21, "RPBE": -3.06, "TASK": -3.69}], "agreement": {"margin": 0.3, "all methods": {"on_each_member's_sign": {"agree": 1, "disagree": 0, "too_close_to_tell": 1}, "on_each_pair's_order": {"agree": 1, "disagree": 0}}, "PBEsol against r²SCAN+rVV10": {"on_each_member's_sign": {"agree": 1, "disagree": 0, "too_close_to_tell": 1}, "on_each_pair's_order": {"agree": 1, "disagree": 0}, "mean_difference": -0.17, "mean_absolute_difference_as_percent_of_the_mean_size": 13.8, "mean_absolute_difference_in_changes_between_members_as_percent_of_their_mean_size": 13.8}, "LDA against r²SCAN+rVV10": {"on_each_member's_sign": {"agree": 1, "disagree": 0, "too_close_to_tell": 1}, "on_each_pair's_order": {"agree": 1, "disagree": 0}, "mean_difference": -0.24, "mean_absolute_difference_as_percent_of_the_mean_size": 15.6, "mean_absolute_difference_in_changes_between_members_as_percent_of_their_mean_size": 15.6}, "RPBE against r²SCAN+rVV10": {"on_each_member's_sign": {"agree": 1, "disagree": 0, "too_close_to_tell": 1}, "on_each_pair's_order": {"agree": 1, "disagree": 0}, "mean_difference": -0.07, "mean_absolute_difference_as_percent_of_the_mean_size": 14.4, "mean_absolute_difference_in_changes_between_members_as_percent_of_their_mean_size": 14.4}, "TASK against r²SCAN+rVV10": {"on_each_member's_sign": {"agree": 1, "disagree": 0, "too_close_to_tell": 1}, "on_each_pair's_order": {"agree": 1, "disagree": 0}, "mean_difference": -0.165, "mean_absolute_difference_as_percent_of_the_mean_size": 17.7, "mean_absolute_difference_in_changes_between_members_as_percent_of_their_mean_size": 17.7}}}]}